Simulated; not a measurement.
{"formula": "TaCoAu", "space_group": "Cmcm", "property": "Mössbauer parameters", "of": {"nucleus": "197Au"}, "method": {"name": "r²SCAN", "program": "dft", "known_error": "Those of linear gold(I) were 11 to 38% too small, and those of square-planar gold(III) up to 1.9 mm/s off, most of all where the measured one is near zero. These runs use the DFT code's usual PAW data, as the ground state did."}, "notes": ["The hyperfine field rests on the calculated magnetic order, leaves out its orbital and dipolar parts, which can be as large, and isn't given as a value. It has hardly been tested at this nucleus, and may be several times off.", "Spin–orbit coupling is left out, which can move the gradients at and beside Ta and Au. In our tests it moved some heavy elements' by next to nothing, and Bi's in Bi₂Se₃ by over half.", "The gradients are those of the magnetic state, whose order, uneven filling of the orbitals or slight distortion can give a site a gradient or an asymmetry that the structure's symmetry forbids.", "The line was fitted to shifts from −1.47 to +2.45 mm/s, so one outside that range may be further off.", "The remaining notes are on the crystal's structure and ground state.", "r²SCAN puts the magnetic metals Cr, Fe and Co too low in energy beside many of their compounds, so one that has been made can seem unstable, most of all where that element is among its competing phases.", "A non-collinear magnetic order, of which none was calculated, may be lower.", "r²SCAN can give a metal moments that are too large, or that the real one lacks, and can choose the wrong order."], "caution": "The crystal's structure or ground state is in some doubt; see the notes after the results.", "values": {"sites": {"Au": {"isomer_shift_mm_per_s": null, "quadrupole_splitting_mm_per_s": -1.66, "Vzz_1e21_V_per_m2": -15.5, "asymmetry": 0.21, "Vzz_axis": "along b (towards a neighbouring Co)", "contact_hyperfine_field_T": null}}}, "structure": {"cell": {"a": 3.038, "b": 15.619, "c": 3.856}, "sites": [["Ta", "4c", 0, 0.0963, 0.25], ["Co", "4c", 0, 0.4581, 0.25], ["Au", "4c", 0, 0.2954, 0.25]], "relaxed_in": "r²SCAN", "starting_structure": "a calculated one from the Alexandria database"}, "ground_state": {"method": "r²SCAN", "program": "dft", "energy_above_hull_meV_per_atom": 71, "magnetic_order": "antiferromagnetic"}, "notes_on_the_results": {"notes": ["The parameters are for atoms at rest. Velocities are for the γ ray of 77.3 keV. The splitting has the sign of eQVzz, for the ground level's tabulated quadrupole moment Q of +547 mb (Stone, IAEA, INDC(NDS)-0833, 2021).", "At Au the isomer shift comes out as +2.50 mm/s.", "At Au the calculation gives a contact hyperfine field of size 6.0 T.", "By Löwdin's projections in the DFT code, Au's d orbitals hold 9.61 electrons, and dxy + dx²−y² − (dxz + dyz)/2 − dz² is +0.04, with z along the axis of Vzz. These counts move charge from anions to cations, so they compare only between sites with like neighbours, and to about 0.03 electron. A positive imbalance makes Vzz more positive, but uneven p orbitals, which aren't counted, often outweigh it.", "The isomer shift is against a source in Pt, from the density at the nucleus by a straight line that is fitted to the measured shifts of 12 sites. It misses those by nearly a fifth of their range, so the shift isn't given as a value.", "The remaining notes are on the crystal's structure and ground state.", "In its magnetic order, a distortion strains the crystal by up to 1.1% and shifts atoms by up to 0.05 Å, which is averaged out in the structure that is given."]}, "run_times": {"this_property": ["r²SCAN single point with electric field gradients (12 atoms, 1,080 k-points, spin-polarised): 2.5 min on 16 vCPUs (Intel Xeon).", "r²SCAN single point with electric field gradients on a coarser k-mesh as a check (12 atoms, 576 k-points, spin-polarised): 4.0 min on 16 vCPUs (Intel Xeon).", "r²SCAN single point (12 atoms, 648 k-points, spin-polarised): 97 s on 16 vCPUs (Intel Xeon).", "Together these used 2.2 vCPU-hours."]}}